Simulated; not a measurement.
{"formula": "Ni9Sn2S2", "space_group": "I-4m2", "property": "electric field gradients and quadrupole couplings", "method": {"name": "r²SCAN", "program": "our DFT code", "known_error": "In our tests on 74 crystals, 83 quadrupole couplings of various elements lay typically 10% from the measured ones, and within 25% four times in five, though small ones can be far off."}, "notes": ["The gradients are for atoms at rest. Vzz is the tensor's principal value of largest size. A coupling is the size of eQVzz/h, for the isotope's tabulated quadrupole moment Q (Stone, IAEA, INDC(NDS)-0833, 2021). A site's number counts its element's sites in the structure's order.", "Spin–orbit coupling is left out, which can move the gradients at and beside Sn. In our tests it moved some heavy elements' by next to nothing, and Bi's in Bi₂Se₃ by over half."], "caution": "Some of these results are doubtful; see the notes after them.", "values": {"sites": {"Ni1": {"Vzz_1e21_V_per_m2": 0.39, "asymmetry": 0.0, "isotope": "61Ni", "quadrupole_coupling_size_MHz": 1.52, "highest_NQR_line_MHz": 0.761}, "Ni2": {"Vzz_1e21_V_per_m2": -3.04, "asymmetry": 0.34, "isotope": "61Ni", "quadrupole_coupling_size_MHz": 11.9, "highest_NQR_line_MHz": 6.06}, "Ni3": {"Vzz_1e21_V_per_m2": -3.85, "asymmetry": 0.06, "isotope": "61Ni", "quadrupole_coupling_size_MHz": 15.1, "highest_NQR_line_MHz": 7.55}, "Ni4": {"Vzz_1e21_V_per_m2": -1.37, "asymmetry": 0.65, "isotope": "61Ni", "quadrupole_coupling_size_MHz": 5.36, "highest_NQR_line_MHz": 2.86}, "Ni5": {"Vzz_1e21_V_per_m2": -2.63, "asymmetry": 0.11, "isotope": "61Ni", "quadrupole_coupling_size_MHz": 10.3, "highest_NQR_line_MHz": 5.16}, "Sn": {"Vzz_1e21_V_per_m2": -1.1, "asymmetry": 0.86}, "S": {"Vzz_1e21_V_per_m2": -2.87, "asymmetry": 0.26, "Vzz_axis": "at right angles to c", "isotope": "33S", "quadrupole_coupling_size_MHz": 4.82, "highest_NQR_line_MHz": 2.44}}}, "structure": {"cell": {"a": 3.677, "c": 24.829}, "sites": [["Ni", "2a", 0, 0, 0], ["Ni", "4e", 0, 0, 0.1007], ["Ni", "4e", 0, 0, 0.25], ["Ni", "4e", 0, 0, 0.4009], ["Ni", "4f", 0, 0.5, 0.1774], ["Sn", "4f", 0, 0.5, 0.6747], ["S", "4f", 0, 0.5, 0.0501]], "relaxed_in": "r²SCAN", "starting_structure": "a calculated one from the Materials Project"}, "ground_state": {"method": "r²SCAN", "program": "our DFT code", "energy_above_hull_meV_per_atom": 8, "magnetic_order": "none"}, "notes_on_the_results": {"notes": ["By Löwdin's projections, S's p orbital along the axis of Vzz holds 1.58 electrons, and the two across it 1.53 each on average. These counts move charge from anions to cations, so they compare only between sites with like neighbours, and to about 0.03 electron. In our tests an imbalance of under 0.2 electron followed the gradient poorly.", "The gradient at Ni1, Ni2, Ni3, Ni4 and Ni5 is less sure than the known error says. In our repeats of gradients over 0.3 × 10²¹ V/m² that passed our other checks, our DFT code's and VASP's sizes differed by over a quarter at 17 of 48 sites of Ni and 12 of 44 of Ir, against 4% of all others.", "At Ni1, Ni2, Ni3, Ni4, Ni5 and Sn, a coarser mesh of k-points may change the gradient by up to a quarter, or by 0.04 × 10²¹ V/m² where it is small.", "Where the asymmetry is near 1, Vzz's sign and axis say little."]}, "run_times": {"this_property": ["Our DFT code, r²SCAN single point with electric field gradients (13 atoms, 1,152 k-points): 27 s on 16 vCPUs (AMD EPYC).", "Our DFT code, r²SCAN single point with electric field gradients (13 atoms, 512 k-points): 64 s on 4 vCPUs (AMD EPYC).", "Our DFT code, r²SCAN single point (13 atoms, 512 k-points): 91 s on 4 vCPUs (AMD EPYC).", "Together these used 18 vCPU-minutes."]}}